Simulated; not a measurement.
{"formula": "Cs2NaMnF6", "space_group": "I4/mmm", "property": "phonon spectrum", "method": {"name": "harmonic phonons by finite displacements in r²SCAN+U", "program": "The DFT code for the forces and phonopy 4.13 for the interpolation, with our own scripts for the force constants and sums", "known_error": "In our tests of r²SCAN on magnetic insulators, mostly with a U, the highest optical frequency at Γ, without any longitudinal shift, was typically 1% from the measured one and at worst 35% (17 crystals), and the entropy, which lacks the spins' part, up to 22% too low (4)."}, "notes": ["The force constants are from frozen waves at 4 distinct wavevectors, on a superlattice that is at least 12 Å across.", "The LO–TO splitting is from Born charges and ε∞ found by perturbation theory with PBEsol+U, on the crystal as relaxed in PBEsol+U, with a U of 3.9 eV on Mn, so the longitudinal modes and the highest frequency are less sure than the rest.", "The optical frequencies at Γ are without the shift of the longitudinal modes.", "The sums over the modes are given whether or not the crystal survives to each temperature, and leave out anharmonicity, thermal expansion and the spins' part.", "An instability between the calculated wavevectors could be missed, as could a weak one to a uniform strain.", "The Debye temperature is that of a Debye spectrum with the same mean frequency, and can lie far from the usual one, which rests on the sound waves.", "The dispersion's lines are in the reciprocal axes of the conventional cell, and run from Γ up to the wave that doubles the primitive cell. A point with * is interpolated, which is least sure for the lowest branches, and can make a real mode imaginary. At ζ = 0 the longitudinal modes have their shift for that direction.", "Wavevectors q are in the reciprocal axes of the conventional cell.", "The remaining notes are on the crystal's structure and ground state.", "In our tests on five chlorides and bromides, the gap in r²SCAN with a U was up to 1.5 eV too narrow. We have tested no fluoride, whose gap may be several eV too narrow.", "r²SCAN+U can choose the wrong magnetic order, or give one to a crystal that really has none.", "With a U, an order of the d orbitals can distort a crystal far more than it really does."], "caution": "Some of these results are doubtful; see the notes after them.", "values": {"has_imaginary_modes": false, "highest_frequency_cm-1": 574, "optical_frequencies_at_gamma_cm-1": [80, 81, 81, 112, 112, 115, 123, 131, 131, 145, 145, 183, 183, 197, 199, 227, 227, 248, 274, 274, 275, 276, 280, 299, 506, 526, 526], "highest_longitudinal_frequency_at_gamma_cm-1": 574, "frequencies_at_zone_boundary_cm-1": {"q = (1/2, 0, 1/2)": [53, 54, 66, 69, 80, 80, 114, 119, 126, 132, 133, 139, 144, 158, 183, 189, 197, 203, 222, 248, 272, 276, 276, 284, 294, 298, 310, 503, 516, 560], "q = (1/2, 1/2, 0)": [61, 68, 69, 71, 71, 95, 106, 108, 121, 136, 138, 138, 146, 152, 189, 193, 207, 208, 220, 260, 264, 273, 274, 285, 295, 298, 336, 501, 525, 547], "q = (0, 0, 1)": [65, 65, 67, 67, 72, 94, 106, 106, 127, 129, 142, 142, 150, 150, 185, 193, 193, 203, 218, 218, 243, 275, 275, 290, 296, 321, 345, 505, 525, 525]}, "dispersion_cm-1": {"(ζ, 0, 0)": {"ζ = 0": [0, 0, 0, 80, 81, 81, 112, 115, 120, 123, 131, 131, 145, 170, 183, 197, 199, 213, 227, 227, 248, 274, 275, 276, 280, 290, 299, 506, 526, 574], "ζ = 1/2*": [44, 60, 72, 73, 75, 85, 114, 116, 117, 127, 137, 139, 144, 157, 183, 196, 200, 208, 224, 238, 268, 276, 279, 287, 291, 300, 306, 504, 516, 562], "ζ = 1": [65, 65, 67, 67, 72, 94, 106, 106, 127, 129, 142, 142, 150, 150, 185, 193, 193, 203, 218, 218, 243, 275, 275, 290, 296, 321, 345, 505, 525, 525]}, "(ζ, ζ, 0)": {"ζ = 0": [0, 0, 0, 80, 81, 81, 112, 115, 120, 123, 131, 131, 145, 170, 183, 197, 199, 213, 227, 227, 248, 274, 275, 276, 280, 290, 299, 506, 526, 574], "ζ = 1/4*": [42, 44, 65, 73, 77, 78, 109, 113, 119, 129, 134, 141, 148, 158, 187, 195, 202, 208, 225, 244, 264, 273, 275, 282, 288, 299, 303, 504, 525, 561], "ζ = 1/2": [61, 68, 69, 71, 71, 95, 106, 108, 121, 136, 138, 138, 146, 152, 189, 193, 207, 208, 220, 260, 264, 273, 274, 285, 295, 298, 336, 501, 525, 547]}, "(0, 0, ζ)": {"ζ = 0": [0, 0, 0, 80, 81, 81, 112, 112, 123, 127, 131, 131, 145, 145, 183, 183, 197, 219, 227, 227, 248, 274, 274, 275, 276, 288, 384, 506, 526, 526], "ζ = 1/2*": [41, 41, 66, 74, 74, 77, 109, 109, 125, 135, 135, 138, 152, 152, 186, 186, 192, 200, 224, 224, 246, 275, 275, 286, 287, 298, 371, 505, 525, 525], "ζ = 1": [65, 65, 67, 67, 72, 94, 106, 106, 127, 129, 142, 142, 150, 150, 185, 193, 193, 203, 218, 218, 243, 275, 275, 290, 296, 321, 345, 505, 525, 525]}}, "density_of_states": {"bin_width_cm-1": 40, "percent_of_modes": [1, 16, 10, 19, 9, 9, 12, 11, 2, 0, 0, 0, 4, 6, 0]}, "mean_frequency_cm-1": 210, "mean_frequency_by_element_cm-1": {"Cs": 78, "Na": 160, "Mn": 295, "F": 248}, "debye_temperature_of_the_mean_frequency_K": 403, "widest_gap_cm-1": 117, "branch_groups": [{"branches": 6, "range_cm-1": [0, 95], "kinetic_energy_percent": {"Cs": 86}}, {"branches": 8, "range_cm-1": [106, 170], "kinetic_energy_percent": {"F": 56, "Na": 23, "Mn": 11, "Cs": 10}}, {"branches": 13, "range_cm-1": [181, 384], "kinetic_energy_percent": {"F": 84}}, {"branches": 1, "range_cm-1": [501, 506], "kinetic_energy_percent": {"F": 99}}, {"branches": 2, "range_cm-1": [516, 574], "kinetic_energy_percent": {"F": 54, "Mn": 45}}], "zero_point_energy_meV_per_atom": 39.0, "vibrational_free_energy_meV_per_atom": {"50 K": 38, "100 K": 35, "200 K": 18, "298 K": -10, "600 K": -135, "1000 K": -359}, "vibrational_entropy_J_per_K_mol_atoms": {"50 K": 3.5, "100 K": 10.4, "200 K": 22.4, "298 K": 30.9, "600 K": 47.3, "1000 K": 59.9}, "isochoric_heat_capacity_J_per_K_mol_atoms": {"50 K": 6.5, "100 K": 13.8, "200 K": 20.2, "298 K": 22.4, "600 K": 24.2, "1000 K": 24.7}, "isochoric_specific_heat_at_298_K_J_per_g_K": 0.49, "mean_on_site_force_constant_N_per_m": {"Cs": 54, "Na": 38, "Mn": 385, "F": 85}, "rms_displacement_along_one_axis_at_298_K_Å": {"Cs": 0.113, "Na": 0.134, "Mn": 0.093, "F": 0.123}, "rms_displacement_along_one_axis_at_0_K_Å": {"Cs": 0.043, "Na": 0.071, "Mn": 0.042, "F": 0.068}, "rms_displacement_by_axis_at_298_K_Å": {"Cs": {"c": 0.113, "perpendicular to c": 0.113}, "Na": {"c": 0.111, "perpendicular to c": 0.144}, "Mn": {"c": 0.091, "perpendicular to c": 0.094}, "F": {"c": 0.119, "perpendicular to c": 0.124}}}, "structure": {"cell": {"a": 6.114, "c": 8.894}, "sites": [["Cs", "4d", 0, 0.5, 0.25], ["Na", "2a", 0, 0, 0], ["Mn", "2b", 0, 0, 0.5], ["F", "4e", 0, 0, 0.26], ["F", "8h", 0.2824, 0.2824, 0]], "relaxed_in": "r²SCAN+U (U = 1.7 eV on Mn)", "starting_structure": "a calculated one from the Materials Project"}, "ground_state": {"method": "r²SCAN+U", "program": "dft", "energy_above_hull_meV_per_atom": 0, "magnetic_order": "ferromagnetic", "kind_of_order_is_decided_in_this_method": false}, "notes_on_the_results": {"notes": ["The zone's boundary is listed only where a wave doubles the cell. The softest mode there has 67% of its kinetic energy on Cs, 21% on F and 12% on Mn, and moves the atoms mostly perpendicular to c.", "The forces are those of its calculated ferromagnetic order at 0 K.", "Its d or f orbitals are ordered, and how its modes split depends on which of their states the search found.", "The remaining notes are on the crystal's structure and ground state.", "The crystal's relaxation began in space group Fm-3m with 10 atoms in the primitive cell, and didn't keep that symmetry.", "The magnetic order is undecided, since the lowest states are too close to rank with confidence.", "The gap depends on the order: in r²SCAN+U and on the same k-points, another state, with opposed spins and no net moment, has a gap that is 0.15 eV wider."]}, "run_times": {"this_property": ["r²SCAN+U single point (10 atoms, 128 k-points, spin-polarised): 9 s on 4 vCPUs (AMD EPYC).", "r²SCAN+U single point, 30 runs (spin-polarised): from 10 s (10 atoms, 128 k-points) to 60 s (20 atoms, 64 k-points) on 16 vCPUs, summing to 11 min.", "PBEsol+U single point, 4 runs (10 atoms, spin-polarised): from 5 s (75 k-points) to 7 s (3×3×3 k-mesh, light settings) on 4 vCPUs (AMD EPYC), summing to 22 s.", "PBEsol+U search for the lowest filling of the orbitals, 2 runs (10 atoms, 16 k-points, spin-polarised, light settings): 2 to 3 s each on 4 vCPUs (AMD EPYC).", "PBEsol+U relaxation (10 atoms, 75 k-points, spin-polarised, 7 steps): 11 s on 4 vCPUs (AMD EPYC).", "PBEsol+U relaxation (10 atoms, 6×6×6 k-mesh, spin-polarised, 2 steps): 5 s on 16 vCPUs (AMD EPYC).", "PBEsol+U single point with band energies, 3 runs (10 atoms, 6×6×6 k-mesh, spin-polarised): from 14 s (bands at 17 k-points) to 23 s (bands at 60 k-points) on 4 vCPUs (AMD EPYC), summing to 51 s.", "PBEsol+U DFPT permittivity and Born charges with their ground state (10 atoms, 5×5×5 k-mesh, further k-points of its own for the field's response, spin-polarised): 16 s on 16 vCPUs (AMD EPYC).", "phonopy, phonon spectrum and thermal properties from given force constants (10 atoms): 3 s on 4 vCPUs (AMD EPYC).", "phonopy, phonon density of states from given force constants (10 atoms): 3 s on 4 vCPUs (AMD EPYC).", "phonopy, phonon dispersion from given force constants (10 atoms): 2 s on 4 vCPUs (AMD EPYC).", "Together these used 3.2 vCPU-hours."]}}